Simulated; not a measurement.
{"formula": "AlAs", "space_group": "F-43m", "property": "the elastic constants, and the bulk, shear and Young's moduli", "method": {"name": "small strains, starting from the crystal as relaxed in r²SCAN+D4", "program": "our DFT code", "run_in": "r²SCAN+D4", "as_run": ["Our DFT code strained the relaxed crystal, in r²SCAN+D4."], "in_general": "The cell is strained slightly along each independent direction, its atoms are relaxed, and the elastic constants are read from the stresses, in the ground state's own method and magnetic order. The moduli are Hill's means for a dense polycrystal at 0 K. They say how a perfect crystal gives at first, and nothing of when it yields or breaks. Our DFT code, VASP or ABINIT gives the forces and stresses, and our own scripts fit the constants to them. Outside our DFT code they also relax the atoms, and they correct VASP's stress for its cutoff."}, "notes": ["Our DFT code strained the relaxed crystal, in r²SCAN+D4."], "values": {"bulk_modulus_in_GPa": 78, "shear_modulus_in_GPa": 45, "Young's_modulus_in_GPa": 114}, "structure": {"cell": {"a": 5.66}, "sites": [["Al", "4a", 0, 0, 0], ["As", "4c", 0.25, 0.25, 0.25]], "relaxed_in": "r²SCAN+D4", "starting_structure": "a measured one from the Crystallography Open Database"}, "notes_on_the_results": {"notes": ["Elastic constants in GPa (atoms relaxed under strains of about 1%): C₁₁ = 118, C₁₂ = 57.3, C₄₄ = 58.8.", "A polycrystal, by Hill's mean: bulk modulus 77.7 GPa, shear modulus 45.2 GPa, Young's modulus 114 GPa, Poisson's ratio 0.26.", "A scan of these strained cells with the program dftd4 found no sharp step in D4."]}, "run_times": {"this_calculation": ["Our DFT code, r²SCAN+D4 relaxation in a fixed cell for the elastic constants, 3 runs (2 atoms, 7×7×7 k-mesh): from 2 s (1 step) to 6 s (3 steps) on 4 vCPUs (Intel Xeon), summing to 13 s.", "dftd4, D4 dispersion coefficients under strain (2 atoms): 1 s on 4 vCPUs (AMD EPYC).", "Together these used 56 vCPU-seconds."]}}